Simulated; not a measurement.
{"property": "XPS core-level shifts at a defect", "host": "cuprite Cu₂O", "formula": "Cu2O", "space_group": "Pn-3m", "defect": "Mg on a site of Cu", "symbol": "Mg_Cu(+1)", "charge": 1, "series": ["Core-level shifts of the host's atoms around a guest on a site of Cu in cuprite Cu₂O"], "method": "Every value is calculated by DFT, and not measured, in the plane-wave PAW program VASP 6.6.1. The cell has 120 sites, on a lattice from r²SCAN in our DFT code, with one mean-value k-point, a cutoff of 410 eV, a finer grid for the density than usual and the PAW files Cu, Mg_GW and O. The start is the lowest state of this charge in an earlier search of many sites, shapes and spins, in r²SCAN and HSE06. Its relaxation is in the meta-GGA r²SCAN, as a closed shell. That state's bonds, charges and core levels are used to choose at most three atoms, within 5.5 Å of the defect. On that structure, r²SCAN, the screened hybrid HSE06 and the GGA PBEsol give each one's binding energy as the difference of two total energies (ΔSCF), without and with a whole core hole. Its electron leaves the cell, the valence electrons relax, and the atoms and the other core electrons are held. The hole has no spin, and there is no spin–orbit coupling. Such an energy holds a constant of the PAW file, so only its shift is given, from a reference in the same supercell. Our own code aligns each cell with the perfect one by its far atoms' core levels, and takes out the potential of a charged defect's images, as Kumagai and Oba's point charges (Phys. Rev. B 89, 195205) in the crystal's calculated static permittivity. Bader charges are from critic2, with the smooth valence density summed in the whole density's basins, so they can differ from all-electron ones. The warm-ups start from neutral atoms' density, which in a charged cell draws a harmless warning from VASP's mixer (BRMIX).", "definitions": "A positive shift is to a higher binding energy. It's that between two peaks of one sample, with one Fermi level, in the limit of few defects. A defect that moves the Fermi level also moves all the peaks together, which isn't counted. A charged defect's own potential is counted, with no screening by free carriers or by a nearby defect of the other sign. The initial-state part is from the Kohn–Sham core level in the ground state, and the screening part is the rest, which is negative where the electrons screen the hole better than at the reference. The final state is the one that an SCF with a closed shell reached, and there are no satellites, widths or intensities. Few atoms lie beside a dilute defect, so a shift doesn't show that its peak could be seen. A small v is a vacancy.", "lab_check": "This method missed its lab check, whose mark was a mean miss of 25%. On 36 shifts of a host's atom with one or two known bonds changed, r²SCAN's mean miss was 0.63 eV, or 56% of the measured shifts' mean size (59% in HSE06 and 52% in PBEsol). Of the 34 that were measured at 0.3 eV or more, it gave 33 the right sign and 1 almost no shift, but it gave the smaller shift of Si–H in silicon the wrong sign. All are lines of O, C, Si, Ge or As, so no metal's line was checked, and none was measured at a lone defect in a bulk crystal. They are of the same bond at a surface, at an interface or in a film, where its strain, screening and charge differ. Our shift was too large in 13 of the 14 where our defect was charged (mostly O–H), and too small in 15 of the 22 where it was neutral. On 6 shifts between two forms of a guest, mostly in heavily doped or implanted samples, r²SCAN's mean miss was 2.55 eV (89%), with every sign right. Most of that miss is from two shifts in SiO₂ between forms of opposite charge, which it made about 2.5 times too large.", "known_error": "In our tests in r²SCAN, a cell about twice as large moved 35 shifts at 16 charged defects by a mean 0.02 eV (1.5% of their mean size) and at most 0.08, and 12 shifts at 6 neutral ones by a mean 0.04 eV (6%) and at most 0.15, at a deep defect in silicon. A cutoff of 600 eV with harder PAW files for the light elements moved 20 shifts by a mean 0.01 eV (0.7%). Like atoms' core levels in the perfect cells differ by up to 0.04 eV, and mostly by under 0.01, so a shift of under 0.1 eV means little. Searching 61 defects again, with three times the random moves, found a lower state at 7 of their 183 stable charges (4%).", "notes": ["Mg's own line isn't given, as this defect is the reference for Mg's other forms in this crystal."], "lines": [{"line": "Cu 2p", "atom": "Cu6", "which": "the Cu whose bonds the defect changes most, or one of several such, which is on or near a site of its own, 2.8 Å from the nearest part of the defect", "neighbours_in_r²SCAN": "2 O at 2.03 to 2.04 Å and 4 Cu at 2.32 to 2.62 Å", "Bader_charge_in_r²SCAN_e": 0.41, "against": "the line of Cu in the perfect crystal", "shift_eV": {"r²SCAN": 0.45, "HSE06": 0.58, "PBEsol": 0.42}, "agreement_between_methods": "The three methods agree on the sign. They span 0.16 eV, or 33% of their mean size.", "parts_in_r²SCAN_eV": {"initial_state": -0.04, "screening": 0.49}, "alignment_and_images_included_in_r²SCAN_eV": 0.38, "reference_sites_in_r²SCAN": [{"neighbours": "2 O at 1.84 Å", "Bader_charge_e": 0.55}]}, {"line": "O 1s", "atom": "O2", "which": "the O whose bonds the defect changes most, or one of several such, which is on or near a site of its own, 1.6 Å from the nearest part of the defect", "neighbours_in_r²SCAN": "3 Cu at 1.85 to 1.87 Å and 1 Mg at 1.94 Å", "Bader_charge_in_r²SCAN_e": -1.22, "against": "the line of O in the perfect crystal", "shift_eV": {"r²SCAN": 0.17, "HSE06": 0.2, "PBEsol": 0.11}, "agreement_between_methods": "The three methods agree on the sign. They span 0.09 eV, or 56% of their mean size.", "parts_in_r²SCAN_eV": {"initial_state": 0.03, "screening": 0.14}, "alignment_and_images_included_in_r²SCAN_eV": 0.41, "reference_sites_in_r²SCAN": [{"neighbours": "4 Cu at 1.84 Å", "Bader_charge_e": -1.1}]}, {"line": "Cu 2p", "atom": "Cu21", "which": "of the Cu at and around the defect, the one with the largest initial-state shift, which is on or near a site of its own, 5.1 Å from the nearest part of the defect", "neighbours_in_r²SCAN": "2 O at 1.86 Å and 1 Cu at 2.32 Å", "Bader_charge_in_r²SCAN_e": 0.58, "against": "the line of Cu in the perfect crystal", "shift_eV": {"r²SCAN": 0.67, "HSE06": 0.78, "PBEsol": 0.64}, "agreement_between_methods": "The three methods agree on the sign. They span 0.14 eV, or 20% of their mean size.", "parts_in_r²SCAN_eV": {"initial_state": 1.02, "screening": -0.35}, "alignment_and_images_included_in_r²SCAN_eV": 0.33, "reference_sites_in_r²SCAN": [{"neighbours": "2 O at 1.84 Å", "Bader_charge_e": 0.55}]}], "structure_in_r²SCAN": {"shape": "One Mg lies between the sites, with 4 O at 1.94 to 2.09 Å. A 2-fold site of Cu is empty, 1.19 Å from the Mg. Of the host's other atoms, these have drawn together: Cu–Cu from 3.00 to 2.49 Å, Cu–Cu from 3.00 to 2.32 Å and Cu–Cu from 3.00 to 2.49 Å.", "largest_force_eV_per_Å": 0.03, "triplet_above_the_closed_shell_at_this_structure_and_k_point_eV": 0.87, "nearest_and_most_shifted_atoms": {"columns": "atom, x, y and z (Å from the defect's middle), Bader charge (e), and initial-state shift (eV; Cu 2p and O 1s) from its own site in the perfect crystal, or for one of the defect's own atoms from its reference", "rows": ["Mg1 0.004 0.424 -0.417 +1.68 –", "O2 1.007 -1.231 -0.593 -1.22 +0.03", "O3 -1.014 0.595 1.232 -1.22 +0.02", "O4 0.937 2.273 -0.565 -1.21 +0.69", "O5 -0.937 0.588 -2.271 -1.21 +0.66", "Cu6 -0.022 2.407 -2.343 +0.41 -0.04", "Cu7 -2.294 1.759 0.526 +0.52 +0.49", "Cu8 2.284 -0.542 -1.772 +0.52 +0.48", "Cu9 -2.055 -0.443 2.363 +0.56 +0.31", "Cu10 -2.379 -0.470 -1.691 +0.51 +0.55", "Cu11 2.070 -2.386 0.389 +0.56 +0.33", "Cu12 2.383 1.754 0.514 +0.51 +0.56", "Cu13 0.070 -2.482 -1.605 +0.54 +0.39", "Cu14 -0.069 1.632 2.457 +0.54 +0.39", "Cu15 -0.014 -2.551 2.526 +0.57 +0.29", "Cu16 2.233 -0.412 2.573 +0.56 +0.36", "Cu17 2.047 3.522 -1.522 +0.54 +0.69", "Cu18 -2.054 1.567 -3.503 +0.55 +0.66", "Cu19 2.081 1.746 -3.827 +0.56 +0.63", "Cu20 -2.125 3.852 -1.748 +0.56 +0.66", "Cu21 -0.035 4.015 -4.018 +0.58 +1.02"]}, "primitive_cell_Å": ["4.2470 0.0000 0.0000", "0.0000 4.2470 0.0000", "0.0000 0.0000 4.2470"], "supercell_matrix": [[-2, 1, 2], [2, -2, 1], [2, 1, 2]], "nearest_image_Å": 12.7}, "run_times": ["r²SCAN relaxation in VASP, with core levels and a triplet's single point (120 atoms): 1,773 s on 16 vCPUs (AMD EPYC).", "r²SCAN relaxation of the perfect cell in VASP, with core levels (120 atoms): 454 s on 16 vCPUs (AMD EPYC).", "r²SCAN single point in VASP, and its Bader charges in critic2, 2 runs (120 atoms): 458 to 700 s each on 16 vCPUs (AMD EPYC, Intel Xeon).", "r²SCAN single points without a core hole and with each, in VASP, from a semilocal warm-up, 3 runs (120 atoms): 741 to 999 s each on 16 vCPUs (AMD EPYC).", "HSE06 single point without a core hole, in VASP, from a semilocal warm-up, 2 runs (120 atoms): 1,440 to 2,066 s each on 16 vCPUs (AMD EPYC).", "HSE06 single point with a core hole, in VASP, from a semilocal warm-up, 5 runs (120 atoms): 1,105 to 2,310 s each on 16 vCPUs (AMD EPYC, Intel Xeon).", "PBEsol single points without a core hole and with each, in VASP, from a semilocal warm-up, 3 runs (120 atoms): 308 to 719 s each on 16 vCPUs (AMD EPYC).", "PBEsol single point without a core hole, in VASP, from a semilocal warm-up (120 atoms): 175 s on 16 vCPUs (AMD EPYC)."]}